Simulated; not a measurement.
{"formula": "PbFeO(BO3)", "space_group": "Pnma", "property": "relaxed structure and ground state", "method": {"name": "PBEsol", "program": "dft", "in_general": "The crystal is relaxed with density functional theory in a plane-wave PAW code, using PBEsol, a GGA functional, with spin. DFT starts from a learned potential's guess (PET-MAD or PET-OMat) where that lies near the starting structure, and from the starting structure too where the guess goes far. A few collinear magnetic orders are tried wherever a moment survives, and the relaxation keeps the starting symmetry unless such an order lowers it. All this is at 0 K, for perfectly ordered crystals, without zero-point energy, spin–orbit coupling, a Hubbard U or long-range dispersion forces.", "caveats": ["Spin–orbit coupling, which is left out, may narrow or close this gap. In our tests on 186 insulators with lead, pooled over methods from PBE and r²SCAN to hybrids and G₀W₀, it took 0.3 eV off the gap in the median, and up to 1.4."]}, "values": {"volume_Å3_per_atom": 12.1, "density_g_per_cm3": 6.62, "formation_energy_eV_per_atom": -1.669, "band_gap_eV": 0.23, "least_direct_gap_eV": 0.25, "magnetic_order": "antiferromagnetic", "net_spin_moment_μB_per_formula_unit": 0.0, "largest_atomic_spin_moment_μB": 3.35}, "structure": {"cell": {"a": 6.611, "b": 5.892, "c": 8.698}, "sites": [["Pb", "4c", 0.0268, 0.25, 0.3485], ["Fe", "4a", 0, 0, 0], ["B", "4c", 0.2836, 0.25, 0.7636], ["O", "4c", 0.2043, 0.25, 0.9104], ["O", "4c", 0.3874, 0.25, 0.3991], ["O", "8d", 0.1743, 0.5455, 0.1906]], "relaxed_in": "PBEsol", "starting_structure": "a measured one from the Crystallography Open Database", "before_relaxation": {"space_group": "Pnma", "cell": {"a": 7.009, "b": 5.941, "c": 8.334}, "sites": [["Pb", "4c", 0.0562, 0.25, 0.357], ["Fe", "4a", 0, 0, 0], ["B", "4c", 0.28, 0.25, 0.7657], ["O", "4c", 0.182, 0.25, 0.9106], ["O", "4c", 0.3929, 0.25, 0.3845], ["O", "8d", 0.1697, 0.5494, 0.195]]}}, "measured": ["Measured at an unlisted temperature: a = 7.009 Å, b = 5.941 Å and c = 8.334 Å (Park et al., Chemistry of Materials, 2003; COD 4000265). The relaxed volume is 2.4% smaller. In the measured cell, the relaxed fractional coordinates put every atom within 0.22 Å of its measured place."], "notes_on_the_results": {"notes": ["Relaxed PbFeO(BO₃): space group Pnma, 28 atoms in the primitive cell, 12.10 Å³ per atom, 6.62 g/cm³", "Neighbours: Pb has 7 O (4 at 2.34 to 2.42 and 3 at 2.93 to 2.99 Å) [2 more O at 3.48 Å]. Fe has 6 O (2 at 1.87, 2 at 2.04 and 2 at 2.15 Å) [FeO₆ octahedron, uneven bonds, angles 83 to 97°]. B has 3 O (1 at 1.38 and 2 at 1.39 Å). O1 has 1 B at 1.38 Å, 2 Fe at 2.15 Å and 1 Pb at 2.99 Å. O2 has 2 Fe at 1.87 Å (104° apart) and 2 Pb at 2.34 and 2.42 Å. O3 has 1 B at 1.39 Å, 1 Fe at 2.04 Å (B–O–Fe 127°) and 2 Pb at 2.42 and 2.93 Å. The shortest Fe–Fe distance is 2.95 Å, Pb–B 3.29 Å, Pb–Fe 3.37 Å and Pb–Pb 3.72 Å.", "Formation energy: −1.669 eV per atom, from fcc Pb (space group Fm-3m), hcp Fe (space group P6_3/mmc, antiferromagnetic in PBEsol, unlike the real metal; PBEsol puts this form 37 meV per atom lower than bcc Fe), α-rhombohedral B (space group R-3m) and O₂ molecules.", "Magnetism: antiferromagnetic, with no net moment. Spins are opposed in all of the Fe–Fe pairs at 2.95 Å. The spins form alternating (010) layers, 2.9 Å apart. The moments within atomic spheres, whose radii are about 0.4 of each atom's shortest bond and so grow with it, are Fe ±3.35, O3 ±0.05 μB.", "This is the lowest state found from 27 collinear starts. On one structure close to the final one, rougher runs with fewer k-points give the states these energies in meV per Fe, by the share of Fe–Fe pairs that are opposed: this order (all at 2.95 Å and none at 5.46 Å), −204; all at 2.95 Å and all at 5.46 Å, −179; half at 2.95 Å and all at 5.46 Å, −99; half at 2.95 Å and none at 5.46 Å, −99; parallel, 0. With each relaxed and with the full k-points, this state lies 114 meV per Fe below parallel spins. The list leaves out further states, from −19.3 up.", "Band gap (PBEsol): 0.23 eV, indirect, from the zone-boundary point k = (0.5, 0.5, 0.5) to Γ. The least direct gap is 0.25 eV, at the zone-boundary point k = (0, 0.5, 0). Spin–orbit coupling, which is left out, may narrow or close this gap. In our tests on 186 insulators with lead, pooled over methods from PBE and r²SCAN to hybrids and G₀W₀, it took 0.3 eV off the gap in the median, and up to 1.4. Here k is in the reciprocal axes of the conventional cell."]}, "run_times": {"this_calculation": ["The learned potential PET-OMat, first guess at the structure, which DFT may not use (28 atoms): 12 s on 4 vCPUs (Intel Xeon).", "PBEsol single point, 7 runs (28 atoms): from 14 s (36 k-points, spin-polarised) to 29 s (72 k-points, spin-polarised, light settings) on 4 vCPUs (AMD EPYC), summing to 2.2 min.", "PBEsol single point, 27 runs (spin-polarised): from 7 s (28 atoms, 72 k-points, light settings) to 2.0 min (56 atoms, 168 k-points) on 16 vCPUs, summing to 14 min.", "PBEsol relaxation, 11 runs: from 21 s (28 atoms, 120 k-points, spin-polarised, 2 steps) to 6.1 min (56 atoms, 72 k-points, spin-polarised, 15 steps) on 16 vCPUs, summing to 24 min.", "PBEsol single point with band energies, 2 runs (28 atoms, 120 k-points, spin-polarised): 17 s (bands at 32 k-points) and 69 s (bands at 157 k-points) on 16 vCPUs.", "Together these used 11 vCPU-hours."]}}